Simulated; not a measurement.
{"film": "amorphous In–Ga oxide (In:Ga = 1:1)", "defect": "one added H", "method": "Plane-wave PAW DFT in VASP 6.6.1, with the potentials In_d, Ga_d_GW, Zn, O and H, at 450 eV, in a periodic amorphous cell of about 72 metal atoms, made self-consistent at the one k-point (¼, ¼, ¼). Each run begins with a rough one in PBEsol, which in a charged cell gives a BRMIX warning, as it starts from neutral atoms. Every run is a single point at a structure that r²SCAN relaxed in our DFT code, in a cell that a learned potential had quenched. A defect's structure is a minimum from a search about one site. It needn't be the lowest there, nor its charge the stable one. The cell has one defect for about 100 O, and a uniform background cancels any charge. Its O are matched to the perfect film's by the least movement, which also names any vacant site, and a distance from the defect is from the nearest of that site and its H. r²SCAN and LAK are meta-GGAs, and HSE06 is a screened hybrid. A shift is a core electron's binding energy, as XPS sees it, less its element's mean in the perfect cell. An initial-state shift has no hole, and is that of the depth of r²SCAN's 1s level, for the metals too. A shift with the hole comes from the cost in total energy of taking an electron from one atom's O 1s, In 3d, Ga 2p or Zn 2p shell and out of the cell, while the valence electrons relax, without spin, and the atoms and the other core electrons are held. That cost less the 1s level's depth is set against its mean over eight O, or two atoms of that metal, drawn at random from the perfect cell, and the difference is added to the initial-state shift. A defect's cell is aligned with the perfect one on the levels of the half of the atoms that lie furthest from the defect. The atoms described are any hydroxyl's O, the nearest metal to any H on metal and, where electrons are trapped, the nearby metal or pair of metals whose spheres gain most s electrons in r²SCAN. Beside an H, those must also match the metals that hold the electrons in our DFT code. If that leaves no O or no metal, the most changed one is added, which is that within 4 Å whose 1s level the defect moves most, up or down. In, Ga and Zn count as bonded to O within 2.65, 2.35 and 2.5 Å, and to H within 2.45, 2.2 and 2.25, and H to O within 1.3.", "film's_making": "The film is modelled by 8 cubic, periodic and stoichiometric cells of 180 atoms, with no surface and no hydrogen of their own. A learned potential cooled each from a melt, at 10 K/ps from 1,900 to 700 K, at no pressure. r²SCAN relaxed the cells to zero pressure, though a cube keeps a shear stress of about 1 GPa, and aged them: it put a vacancy (neutral, and +2) or a proton at each O, or a hydride beside each metal atom, relaxed, undid that and relaxed again, and kept any form that was over 0.04 eV lower with no O–O or metal–metal bond. A wider search can still find lower ones. A sputtered or ALD film isn't made so, and its structure may differ.", "known_errors": "An initial-state shift can have the wrong sign beside a defect: in our first 450 or so defects, r²SCAN's hole added 0.4 to 1.0 eV at a hydroxyl, and took 0.3 to 1.0 eV from a metal with trapped electrons, 0.2 ± 0.1 from a hydride's metal and 0.1 ± 0.2 from an O beside a vacancy. Beside a charged defect that was alone, with no free carriers, the shifts would be roughly 0.2 eV higher for each positive charge and lower for each negative one, which can be 100% of them, and that isn't added. The few drawn atoms leave the zero of the shifts with a hole unsure by about 0.04 eV, or 8% of a shift of 0.5 eV. In five defects' cells, a cutoff of 600 eV or four k-points moved r²SCAN's shifts by at most 0.01 eV, or 2% of their mean size. Between gases, such shifts were within about 5% of those of PySCF with all electrons, though each metal had only two or three gases. No larger cell was tried, and no second code has repeated a film.", "lab_check": "Against hydroxyls' measured O 1s shifts in eight crystalline hydroxides and oxyhydroxides, r²SCAN's were 14% (0.16 eV) off on average, mostly too small, which passes our bar of 25%. LAK's and HSE06's were 12% off. In amorphous InGaZnO₄, ZnGa₂O₄ and ZnAl₂O₄, seven separations of O 1s from a metal's line, less the same in that metal's own oxide, were 92% (0.23 eV) off in r²SCAN, which misses that bar, though the sources themselves scatter by 0.1 to 0.3 eV. The shifts of metal–metal bonds in GaSe and InSe had the right sign and were 33% too small, but are too few for a test. No shift at a vacancy or a hydride was checked.", "series": "XPS shifts: added H atoms in amorphous In–Ga oxide (In:Ga = 1:1)", "cell": {"name": "cell 2, site 105", "atoms_with_no_defect": "In36 Ga36 O108", "side_Å": 13.21, "film's_density_g/cm³": 6.02}, "charge": "−1", "hydrogen_is": "H on metal", "atoms_within_4_Å_of_the_defect_or_described_below,_by_their_numbers_in_this_cell,_xyz_in_Å": "H 180: 0.00 0.00 0.00; Ga 71: 0.91 1.40 -0.37; In 13: -0.87 -1.08 1.40; O 117: 2.13 0.54 0.83; O 167: -2.41 -0.50 0.16; O 178: 0.09 1.62 -2.06; O 166: -0.13 2.83 0.34; O 76: -0.41 0.69 2.87; O 134: 0.81 -1.96 2.28; O 90: -1.23 -2.92 0.38; Ga 65: -0.40 0.33 -3.28; O 105: -1.04 -1.38 -2.84; In 24: -1.36 2.32 1.98; In 30: 1.83 -0.23 2.89; Ga 66: 3.45 -0.36 -0.24; Ga 39: -3.48 0.66 -0.73; In 1: -2.75 -2.28 -0.90; O 78: 3.02 -2.15 -0.32; O 158: 2.47 2.73 -0.54; O 115: 3.19 0.24 -1.93; O 131: -3.31 1.84 1.13; In 7: -1.02 3.46 -1.72", "about_this_form": ["This form came from a search for H on metal, which usually isn't the lowest at this charge: in r²SCAN a hydroxyl beside a metal–metal bond is often lower."], "atoms": [{"line": "O 1s of atom 167", "is": "the most changed O within 4 Å", "neighbours_(and_how_many_O_each_metal_has)": "Ga at 1.81 Å (5 O), In at 2.06 Å (5 O), In at 2.10 Å (5 O)", "from_the_defect_Å": 2.47, "in_the_perfect_film": "Ga at 1.85 Å (5 O), In at 2.05 Å (5 O), In at 2.19 Å (6 O)", "moved_from_there_Å": 0.56, "initial-state_shift_in_r²SCAN_eV": -0.78, "of_which_the_change_from_the_perfect_film_eV": -0.61, "shift_with_the_hole_eV": {"r²SCAN": -0.68, "LAK": -0.7, "HSE06": -0.71}}, {"line": "Ga 2p of atom 71", "is": "the nearest metal to an H on metal", "neighbours": "O at 1.89, 1.90, 1.92 and 2.05 Å; H at 1.71 Å; nearest metal Ga at 3.09 Å", "from_the_defect_Å": 1.71, "in_the_perfect_film": "O at 1.83, 1.83, 1.87 and 1.91 Å; nearest metal Ga at 2.99 Å", "moved_from_there_Å": 0.26, "initial-state_shift_in_r²SCAN_eV": 0.14, "of_which_the_change_from_the_perfect_film_eV": -0.2, "shift_with_the_hole_eV": {"r²SCAN": -0.08, "LAK": -0.07, "HSE06": -0.07}}], "other_atoms_within_4_Å": {"columns": "the atom (and its neighbours), its distance from the defect in Å, its initial-state shift in r²SCAN, and the change in that from the perfect film, in eV", "rows": ["In 13 (5 O and 1 H, was 5 O) 1.98 -0.38 -0.30", "O 117 (In2Ga2, was InGa2) 2.35 0.11 -0.38", "O 178 (InGa2) 2.62 0.13 -0.29", "O 166 (In3Ga) 2.85 0.25 -0.16", "O 76 (In3Ga) 2.98 0.45 -0.20", "O 134 (In2Ga) 3.12 -0.35 -0.06", "O 90 (In2Ga) 3.19 -0.29 -0.12", "Ga 65 (4 O) 3.32 -0.31 -0.13", "O 105 (InGa2, was In2Ga2) 3.32 -0.22 -0.14", "In 24 (5 O) 3.34 0.57 -0.06", "In 30 (6 O) 3.43 -0.29 -0.25", "Ga 66 (4 O) 3.48 -0.28 0.00", "Ga 39 (5 O) 3.61 -0.02 -0.15", "In 1 (5 O, was 6 O) 3.68 -0.70 -0.19", "O 78 (InGa2) 3.72 0.00 -0.06", "O 158 (In3Ga) 3.72 0.01 -0.54", "O 115 (In2Ga) 3.74 -0.51 -0.10", "O 131 (In3Ga) 3.95 -0.05 -0.21", "In 7 (6 O) 4.00 0.43 -0.03"]}, "initial-state_shifts_in_r²SCAN_of_the_cell's_108_O": {"mean_change_from_the_perfect_film_of_the_12_within_4_Å_eV": -0.24, "greatest_eV": {"here": 1.1, "at_the_same_sites_in_the_perfect_film": 1.05}, "number_over_+0.8_eV": {"here": 3, "at_the_same_sites_in_the_perfect_film": 2}}, "rough_addition_to_the_shifts_beside_the_defect_if_it_were_alone,_with_no_background_or_free_carriers,_as_a_point_charge_in_the_film's_calculated_static_permittivity_eV": -0.2, "mean_seconds_for_one_hole_on_16_vCPUs,_with_the_last_two_starting_from_r²SCAN's_orbitals": {"the start in PBEsol": 1312, "r²SCAN": 752, "LAK": 902, "HSE06": 3068}, "run_times": ["r²SCAN ground state, with core levels and field gradients, in VASP, 2 runs (180 to 181 atoms): 407 to 678 s each on 16 vCPUs (AMD EPYC, Intel Xeon).", "single points with a core hole in r²SCAN, then LAK, then HSE06, in VASP, 2 runs (181 atoms): 5,225 to 6,849 s each on 16 vCPUs (AMD EPYC).", "LAK ground state, with core levels and field gradients, in VASP (181 atoms): 1,050 s on 16 vCPUs (Intel Xeon).", "HSE06 ground state, with core levels and field gradients, in VASP (181 atoms): 4,112 s on 16 vCPUs (AMD EPYC)."]}